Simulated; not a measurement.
{"step": "a step that breaks O130–Si167 and Si155–H246 and forms Si155–Si167 and O242–H246, which the search gave in place of Si–H–Si → Si–Si + H on a nearby anion, in a cell of charge +1", "site": "a vacancy of O", "place": "5.3 Å into the amorphous SiO₂ from interface 2, amorphous InGaZnO₄ over amorphous SiO₂", "stack": "amorphous SiO₂ on amorphous InGaZnO₄ (model 2)", "model": "The clean cell has 245 atoms and is 11.0 × 11.0 Å in the plane. It repeats 14 Å of amorphous InGaZnO₄ and 13 Å of amorphous SiO₂, with no vacuum. The periodic stack has 14 Å of amorphous InGaZnO₄ and 13 Å of amorphous SiO₂, with two abrupt interfaces and no hydrogen. Both glasses were melted and quenched together, with walls to keep their cations from mixing, on the learned potential NEP89, and then annealed on the learned potential PET-MAD, while a restraint kept the layers from polarising along the normal. This one was chosen from 8 that r²SCAN relaxed, by their energies, gaps, built-in fields and odd coordinations. r²SCAN aged it by keeping whichever of 280 local disturbances lowered it, and relaxed its atoms and its period at a fixed area. It is one model of many possible local structures.", "method": "Plane-wave PAW DFT in our DFT code, with waves that fade out about a cutoff of 510 eV and end at 561, the one k-point (¼, ¼, ¼) and 0.01 eV of Gaussian smearing. A model of springs sketched routes for this step, with its possible partners and the sides from which they meet. PET-MAD and another learned potential followed those, and proposed 6 routes. The meta-GGA r²SCAN took a single point at each one's top, and relaxed the ends of each, with all atoms free in a fixed lattice. It ran a climbing-image nudged elastic band of five inner images on 1 of them. The screened hybrid HSE06 then relaxed that route's ends and band again. The values in the double range-separated hybrid HISS are single points on HSE06's structures. A charge's periodic images are removed by this study's own solution of Komsa and Pasquarello's model for layered dielectrics. A band edge is the bulk's in the same functional, lined up by the potential in its layer. Every functional's start, top and end were solved with a search for lower electronic states. This is one step at one site of one model, and another mechanism can be lower. The energies have no vibrations, tunnelling or temperature.", "known_errors": "Against 10 measured activation energies of H₂'s reaction with dangling bonds and of the H's loss, with zero-point terms, HSE06 was 0.35 eV off on average (16% of their size). That missed our marks, but beat predicting no change between like cases. The others' mean misses were: HISS 0.36 eV (17%), r²SCAN 0.39 eV (18%). At the Si and Ge of a channel, its barriers counted from H₂ in the gas were on average 0.33 eV too low (21%), and its energies to free an H atom 0.48 eV too high (18%). Some of the measured barriers count from H₂ dissolved in the oxide, which could move that first error by 0.1 eV (6%) either way. Those are all in Si, SiGe, SiC or SiO₂, and no other material's, passivant's or step's energy was checked. In 162 cases drawn at random, a wider search from another seed found a top over 0.1 eV lower in r²SCAN for 11, by up to 1.05 eV (65% of its barrier). In 124 cases, VASP's r²SCAN barrier on the same structures differed by 0.01 eV on average (0.9%).", "notes": ["The path was begun for the named step, so a more direct one between these ends can be much lower.", "In HSE06 and r²SCAN the step between the relaxed ends differs from its name, as O130–Si167 also breaks and Si167–H246 is parted at both ends.", "In HSE06 and r²SCAN H246 starts on Si155 alone, and not midway in a bond.", "In HSE06 and r²SCAN the program warned that an end may lie above its minimum, which would make the barrier from it too low.", "In HSE06 and r²SCAN an atom over 5 Å away moves by over 0.4 Å between the ends, so the energies may include a change in the stack itself.", "In HSE06 the path passes a well of at least 1.14 eV, so it is more than one step, and only one of its tops was climbed.", "In HSE06 the path dips at least 0.57 eV under its start on that side of the top, so the barrier from that dip is higher.", "In r²SCAN the path passes a well of at least 1.13 eV, so it is more than one step, and only one of its tops was climbed.", "In r²SCAN the path dips at least 0.59 eV under its start on that side of the top, so the barrier from that dip is higher.", "In r²SCAN another route's end, with the products placed otherwise, lies 0.07 eV under this one's, so the barrier from there is that much higher."], "conventions": "The reaction energy is the end's less the start's. Each is this route's own local minimum, with the reactants or the products side by side, and their lowest form can lie well under it. Atoms keep their numbers in the clean stack, but for added ones and the site's own H, which follow those, and z runs across the layers. Each near atom is given in one periodic image, so a bond may cross the cell's edge. An IAO charge is an atom's charge in our DFT code's intrinsic atomic orbitals. This thin cell's gap is wider than the bulk's, so it can hold a carrier on atoms that it would leave in a thick layer.", "bonds_in_HSE06": {"broken": ["O130–Si167", "Si155–H246"], "formed": ["Si155–Si167", "O242–H246"]}, "barrier_eV": {"HSE06": 2.74, "HISS": 3.05, "r²SCAN": 2.72}, "reverse_barrier_eV": {"HSE06": 1.45, "HISS": 1.7, "r²SCAN": 1.34}, "reaction_energy_eV": {"HSE06": 1.29, "HISS": 1.35, "r²SCAN": 1.38}, "agreement_of_the_functionals": {"spread_of_the_barrier": "0.33 eV, or 12% of HSE06's barrier", "all_give_the_reaction_energy_one_sign": true}, "paths": {"HSE06": {"distance_along_it_angstrom": [0.0, 2.25, 4.4, 5.99, 8.11, 10.13, 12.27], "uncorrected_energy_eV": [0.0, 0.57, -0.57, -0.51, 2.79, 1.39, 1.26], "lengths_angstrom": {"O130–Si167": [1.82, 2.77, 3.34, 3.27, 3.22, 3.28, 3.34], "Si155–Si167": [3.99, 3.25, 3.24, 3.22, 2.75, 2.42, 2.42], "Si155–H246": [1.46, 1.53, 3.12, 3.13, 1.88, 2.78, 2.52], "Si167–H246": [3.2, 2.22, 1.46, 1.46, 1.95, 3.42, 3.95], "O242–H246": [2.52, 2.52, 3.73, 3.47, 1.21, 0.96, 0.97]}}, "r²SCAN": {"distance_along_it_angstrom": [0.0, 2.29, 4.23, 5.79, 8.03, 10.35, 12.39], "uncorrected_energy_eV": [0.0, 0.54, -0.42, -0.59, 2.78, 1.48, 1.37], "lengths_angstrom": {"O130–Si167": [1.82, 2.79, 3.32, 3.29, 3.23, 3.31, 3.36], "Si155–Si167": [4.01, 3.28, 3.22, 3.25, 2.77, 2.44, 2.43], "Si155–H246": [1.46, 1.53, 2.97, 3.2, 1.9, 2.83, 2.53], "Si167–H246": [3.22, 2.23, 1.46, 1.46, 1.97, 3.83, 3.97], "O242–H246": [2.51, 2.51, 3.53, 3.58, 1.21, 0.97, 0.98]}}}, "hydrogen's_vibrations_in_r²SCAN": {"moving_atoms_with_all_others_held": ["H246"], "harmonic_modes_per_cm": {"start": [841, 941, 2314], "top": ["1262i", 1293, 1444], "end": [465, 1011, 3435]}, "zero_point_energy_to_add_eV": {"barrier": {"H": -0.084, "D": -0.06}, "reverse_barrier": {"H": -0.135, "D": -0.095}, "reaction_energy": {"H": 0.05, "D": 0.036}}}, "rates": {"about": "Estimates as (kT/h) exp(−barrier/kT), with any zero-point term above, and with no entropy or tunnelling. They are for atoms that already lie as at that end, so the supply of a reactant isn't in them. A barrier under 0.15 eV has none, nor has a path with no top between its ends, or an end that is held or that lies over a dip. The isotope ratio is from the harmonic partition functions of the modes above. An error of 0.1 eV is a factor of 18 at 125 °C, and of 6 at 400 °C.", "reverse at 125 °C": {"log10_per_second": {"HSE06": -3.7, "HISS": -6.9, "r²SCAN": -2.3}, "spread_in_decades": 4.6, "rate_over_that_with_D_for_every_moving_H": 3.7}, "reverse at 400 °C": {"log10_per_second": {"HSE06": 3.3, "HISS": 1.4, "r²SCAN": 4.1}, "spread_in_decades": 2.7, "rate_over_that_with_D_for_every_moving_H": 2.4}}, "electrons_in_HSE06": {"gap of amorphous InGaZnO₄, eV": 2.62, "start": {"iao_charges": {"H246": -0.17, "Si167": 1.83, "Si155": 1.56, "O242": -0.92}}, "top": {"iao_charges": {"H246": 0.22, "Si167": 1.28, "Si155": 1.62, "O242": -0.81}, "localised orbitals over the valence edge of amorphous InGaZnO₄": [{"eV": 0.1, "spin": "both", "filling": 1.0, "largest_shares": {"Si167": 0.23, "H246": 0.23, "O242": 0.15, "O229": 0.11}}, {"eV": 4.67, "spin": "both", "filling": 0.0, "largest_shares": {"Si155": 0.18, "H246": 0.1, "Si167": 0.09, "O196": 0.05}}]}, "end": {"iao_charges": {"H246": 0.45, "Si167": 1.44, "Si155": 1.36, "O242": -0.75}, "localised orbitals over the valence edge of amorphous InGaZnO₄": [{"eV": 5.38, "spin": "both", "filling": 0.0, "largest_shares": {"Si167": 0.13, "Si155": 0.12, "O203": 0.04, "O93": 0.03}}]}}, "ends_in_HSE06": {"start": [{"atom": "H246", "bonds_angstrom": {"Si155": 1.456}}, {"atom": "Si167", "bonds_angstrom": {"O229": 1.599, "O203": 1.619, "O213": 1.629, "O130": 1.816}, "bond_angles_degrees": [84.3, 98.4, 108.6, 113.1, 121.9, 130.0]}, {"atom": "Si155", "bonds_angstrom": {"H246": 1.456, "O138": 1.603, "O93": 1.639, "O242": 1.652}, "bond_angles_degrees": [101.0, 103.9, 107.9, 111.6, 113.4, 119.3]}, {"atom": "O242", "bonds_angstrom": {"Si147": 1.606, "Si155": 1.652}, "bond_angles_degrees": [114.6]}], "end": [{"atom": "H246", "bonds_angstrom": {"O242": 0.973}}, {"atom": "Si167", "bonds_angstrom": {"O213": 1.618, "O203": 1.661, "O229": 1.696, "Si155": 2.42}, "bond_angles_degrees": [70.9, 100.0, 106.0, 123.0, 125.6, 125.8]}, {"atom": "Si155", "bonds_angstrom": {"O138": 1.601, "O93": 1.624, "O242": 1.832, "Si167": 2.42}, "bond_angles_degrees": [90.2, 95.8, 103.5, 109.1, 110.0, 136.8]}, {"atom": "O242", "bonds_angstrom": {"H246": 0.973, "Si147": 1.712, "Si155": 1.832}, "bond_angles_degrees": [107.9, 124.9, 126.1]}]}, "near_atoms_in_HSE06_angstrom": {"start": {"H246": [-0.37, -1.39, 0.63], "O242": [0.01, 1.1, 0.67], "Si155": [-0.58, -0.22, 1.47], "Si167": [2.53, -1.41, -0.72], "Si147": [1.61, 1.14, 0.55], "O229": [2.06, -0.49, 0.5], "O138": [-2.17, -0.18, 1.67], "O203": [2.7, -0.48, -2.03], "O200": [2.07, 1.79, -0.87], "O93": [0.21, -0.11, 2.9], "O196": [0.57, -2.52, 2.56], "O213": [1.77, -2.85, -0.77], "Si172": [3.28, 0.99, -1.57], "O117": [2.31, 1.94, 1.76], "Si165": [-3.45, 0.52, 2.34], "O211": [-3.0, 2.01, 2.74], "Si175": [0.97, -1.36, 3.62], "O91": [4.23, 0.58, -0.27], "O232": [-2.02, 4.13, 1.48], "Si162": [0.4, -4.11, 2.78], "O114": [-0.41, -4.75, 1.53], "O62": [-0.52, 4.73, -0.63], "Si152": [3.01, -3.82, -1.22], "Si173": [-2.53, 3.54, 2.89], "O130": [4.04, -2.4, -0.91], "O201": [-1.34, 3.72, 3.98], "Si150": [-1.34, 5.32, 0.64], "O95": [2.96, -4.15, -2.78], "Si170": [-5.34, -2.19, -1.49]}, "top, those over 0.1 Å from the start": {"H246": [0.0, 0.0, 0.0], "O242": [-0.02, 0.91, 0.8], "Si155": [-0.27, -0.59, 1.77], "Si167": [1.44, -1.28, -0.28], "Si147": [1.64, 1.21, 0.96], "O229": [2.02, -0.41, 1.08], "O138": [-1.86, -0.68, 1.79], "O203": [2.27, -0.54, -1.52], "O200": [2.19, 1.78, -0.44], "O93": [0.36, 0.06, 3.17], "O196": [0.34, -2.17, 2.49], "O213": [1.77, -2.86, -0.38], "Si172": [3.22, 0.75, -1.17], "O117": [2.09, 2.18, 2.13], "Si165": [-3.13, 0.29, 2.19], "O211": [-2.6, 1.79, 2.44], "Si175": [1.09, -1.25, 3.81], "O91": [4.3, 0.31, -0.02], "O232": [-1.77, 4.1, 1.54], "Si162": [0.28, -3.9, 2.72], "O114": [-0.4, -4.58, 1.43], "Si152": [3.01, -3.68, -1.1], "Si173": [-2.34, 3.34, 2.82], "O130": [4.26, -2.67, -0.96], "O201": [-1.22, 3.56, 3.99], "O95": [2.76, -4.01, -2.66], "Si170": [-5.3, -2.32, -1.58]}, "end, those over 0.1 Å from the start": {"H246": [-0.62, 2.1, 1.06], "O242": [0.02, 1.36, 1.06], "Si155": [-0.39, -0.39, 1.41], "Si167": [1.42, -1.1, -0.03], "Si147": [1.73, 1.51, 1.08], "O229": [2.04, -0.09, 1.18], "O138": [-1.99, -0.41, 1.37], "O203": [1.96, -0.31, -1.39], "O200": [2.2, 2.04, -0.36], "O93": [0.1, -0.38, 2.95], "O196": [0.91, -2.7, 2.58], "O213": [1.81, -2.66, -0.25], "Si172": [3.06, 0.9, -1.17], "O117": [2.18, 2.48, 2.25], "Si165": [-3.24, 0.34, 2.12], "O211": [-2.7, 1.83, 2.45], "Si175": [1.09, -1.5, 3.67], "O91": [4.16, 0.32, -0.12], "O232": [-1.78, 3.98, 1.48], "Si162": [0.44, -4.26, 2.76], "Si152": [2.97, -3.56, -1.01], "Si173": [-2.43, 3.38, 2.83], "O130": [4.26, -2.6, -0.94], "O201": [-1.3, 3.58, 3.98], "O95": [2.66, -3.91, -2.55], "Si170": [-5.29, -2.27, -1.57]}}, "other_routes_in_r²SCAN": ["Its start relaxed to quite another structure.", "Its start relaxed to quite another structure.", "Its start relaxed to quite another structure.", "Its start relaxed to quite another structure."], "run_times": ["r²SCAN relaxation in our DFT code (245 atoms): 64 s on 16 vCPUs (AMD EPYC).", "r²SCAN single point with a search for lower states in our DFT code, 4 runs (245 atoms): 119 to 331 s each on 16 vCPUs (AMD EPYC, Intel Xeon).", "sketches of the reaction's routes from a model of springs: 5 s on 2 vCPUs (AMD EPYC).", "searches for saddles and their ends with a learned potential, and not DFT (245 atoms): 21 s on one shared H100.", "r²SCAN single point in our DFT code, 6 runs (245 atoms): 43 to 106 s each on 16 vCPUs (AMD EPYC, Intel Xeon).", "r²SCAN relaxation of a reaction's end in our DFT code, 14 runs (245 atoms): 79 to 616 s each on 16 vCPUs (AMD EPYC, Intel Xeon).", "search of the reaction's routes with the learned potential PET-MAD (245 atoms): 1,345 s on 16 vCPUs (AMD EPYC).", "r²SCAN elastic band in our DFT code (245 atoms): 2,076 s on 16 vCPUs (Intel Xeon).", "HSE06 relaxation in our DFT code (245 atoms): 499 s on 16 vCPUs (AMD EPYC).", "HSE06 single point with a search for lower states in our DFT code, 4 runs (245 atoms): 35 to 39 s each on one H200.", "HSE06 relaxation of a reaction's end in our DFT code, 2 runs (245 atoms): 20 to 23 s each on one H200.", "HSE06 elastic band in our DFT code (245 atoms): 138 s on one H200.", "HISS single point with a search for lower states in our DFT code, 4 runs (245 atoms): 53 to 71 s each on one H200.", "r²SCAN displacements of hydrogen in our DFT code, 3 runs (245 atoms): 149 to 203 s each on 16 vCPUs (AMD EPYC)."]}